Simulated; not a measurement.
{"material": "amorphous SiO₂/largely crystalline HfO₂ with an oxide layer of 50% Ba and 50% Po", "family": "dipole layers between amorphous silica and largely crystalline hafnia", "design": {"dopant": "Ba", "codopant": "Po", "share": 50}, "added_cations_1e14_per_cm2": {"Ba": 3.63, "Po": 3.63}, "method": "Learned potentials made this structure. NEP89 quenched the two films, and PET-MAD relaxed them, and then, with every mass set to 25 u, melted the middle of the stack at 5000 K, held it at 3200 K for 4.5 ps, cooled it to 1400 K in 9 ps and then to 100 K, and relaxed it. r²SCAN at 500 eV (PAW, Γ point, dipole correction) then relaxed it for up to 12 steps, towards 0.12 eV/Å. Atoms tagged 0 stayed where the potentials put them, and those tagged 2 moved as one body. The undoped stacks' and crystalline oxides' values were calculated beforehand in the DFT code, with the same PAW files. A threshold shift is the vacuum step of a blank, which is the same stack with a layer of HfO₂, less this stack's.", "check_against_measurements": "This method missed its check: for six elements, differences between mean shifts were 0.32 V off, where 0.25 was allowed and predicting no change gives 0.44. That supports a large change's direction, and not its size. The other quantities are unchecked. No measured shift was compared for Ba. No measured shift was compared for Po.", "limits": "There is no silicon channel, gate metal or fixed charge, and the layer was put at the interface by hand. The potentials have no explicit long-range electrostatics. PET-MAD's energies favour large dipoles more than r²SCAN's do, so it probably exaggerates differences between layers. The slab's free faces can set its gap. The melt's height is fixed by an assumed volume for each oxide, which the added thickness mostly repeats.", "note": "This is one small glass. Its step scatters from glass to glass by 0.6 to 1.2 V, depending on the layer, so only the mean of many is a prediction. A state's shares are as the DFT code divides it among the atoms, and another division would give other shares.", "zero_of_the_shifts": "The blank only adds HfO₂ to HfO₂, which should shift nothing, yet its vacuum step lies 0.26 ± 0.05 V from that of the stack with no layer, for an unknown cause. So the zero of these shifts is unsure by about that much, and those from the blank were mostly more negative than the measured ones.", "threshold_shift_of_all_cells_V": {"mean": -1.152, "standard_error": 0.073, "cells": 127, "mean_from_the_stack_with_no_layer": -0.888}, "r2SCAN": {"vacuum_step_hafnia_less_silica_eV": -1.559, "slab_gap_eV": 3.022, "highest_filled_state_shares": {"O": 0.85, "Si": 0.01, "Hf": 0.01, "Po": 0.11, "Ba": 0.02}, "lowest_empty_state_shares": {"O": 0.45, "Si": 0.0, "Hf": 0.11, "Po": 0.43, "Ba": 0.01}, "threshold_shift_V": -0.121, "largest_force_left_eV_per_angstrom": 0.715, "dopants": {"Ba": {"effective_coordination_number": 5.22, "oxygen_bond_angstrom": 2.669, "share_of_its_oxygens_on_Si": 0.44, "share_of_its_oxygens_on_Hf": 0.38}, "Po": {"effective_coordination_number": 3.14, "oxygen_bond_angstrom": 2.044, "share_of_its_oxygens_on_Si": 0.15, "share_of_its_oxygens_on_Hf": 0.46}}, "Si_O_Si_bridges": 45, "oxygens_on_one_Si": 6, "O_O_bonds": 0}, "structure_from_the_learned_potentials": {"cell_angstrom": [10.5, 10.5, 30.0], "elements": "O O Si O O Si O Si Si O O O Si O O O O O O O O O O Si O O O O O Si Si O Si Si O O O O Si O O O O Si Si O Si Si Si O O Si Si O Si O O O Si O O O Si O Si O O Si O O O Si O O Hf O O O Hf O Hf O O O O O O Hf O O Hf O O O O O Hf O Hf O Hf O Hf O Hf Hf O Hf Hf Hf O Hf O O Hf O O Hf O Hf O Hf O O O O O O O O Hf Hf O Hf O O O O Hf O Hf O O O Po Ba O Po O Po O O O O O Ba O O Ba Ba O Po O O", "tags": "10111001000001111011110001100110010111100010001010000010110100100001101012122121121112211211112112221122221222212121212211221221111211122221121211111111111111111111", "positions_angstrom": [[6.905, 7.382, 11.543], [4.267, 9.809, 8.903], [3.605, 1.31, 11.913], [9.708, 3.338, 13.708], [2.152, 0.846, 12.534], [1.011, 0.326, 6.856], [6.202, 9.382, 6.983], [8.506, 0.466, 11.958], [4.406, 6.244, 7.324], [1.91, 1.123, 5.754], [3.037, 5.492, 7.715], [6.726, 3.792, 5.295], [10.164, 8.204, 6.743], [1.064, 6.31, 10.155], [0.171, 9.508, 12.621], [1.929, 9.602, 10.516], [8.504, 3.779, 11.393], [7.624, 4.59, 7.713], [3.402, 1.195, 10.294], [8.283, 0.084, 13.48], [7.251, 1.448, 11.391], [5.171, 8.045, 13.3], [8.337, 10.475, 7.973], [10.288, 6.881, 9.284], [7.386, 8.302, 9.022], [1.927, 3.93, 9.444], [0.295, 4.318, 21.069], [5.408, 3.419, 7.577], [9.9, 5.67, 8.279], [4.087, 9.23, 13.395], [6.152, 6.787, 12.89], [10.489, 1.35, 7.561], [3.357, 1.663, 6.281], [1.601, 4.874, 10.708], [8.288, 2.269, 6.641], [0.58, 3.985, 11.581], [2.904, 5.093, 11.642], [1.233, 3.168, 15.82], [7.922, 8.152, 10.543], [9.252, 4.658, 5.791], [2.946, 2.609, 7.562], [0.332, 9.541, 6.13], [8.381, 9.622, 11.036], [2.288, 4.052, 7.89], [7.985, 3.82, 6.323], [8.599, 2.178, 9.277], [7.662, 2.731, 10.49], [4.647, 9.438, 7.362], [2.838, 10.387, 9.439], [0.233, 6.815, 6.108], [1.908, 10.267, 8.08], [6.268, 4.406, 8.566], [8.918, 1.454, 7.88], [4.84, 5.424, 5.959], [9.819, 3.151, 12.113], [10.433, 8.205, 8.357], [5.294, 5.404, 12.558], [6.421, 3.639, 9.961], [7.622, 9.087, 7.636], [9.209, 7.167, 10.45], [4.16, 0.255, 6.509], [5.475, 5.844, 8.533], [1.611, 9.792, 12.115], [4.175, 7.852, 7.115], [10.364, 5.351, 6.746], [8.543, 8.26, 6.584], [1.026, 4.237, 6.889], [3.96, 4.458, 12.696], [4.113, 2.808, 12.346], [4.233, 2.712, 5.365], [9.789, 1.533, 11.764], [5.255, 3.833, 5.98], [8.353, 5.907, 19.037], [6.658, 0.722, 24.645], [6.868, 2.446, 20.491], [6.661, 4.222, 24.655], [1.407, 0.72, 24.645], [2.777, 4.048, 20.403], [2.702, 9.462, 24.276], [3.96, 0.762, 17.188], [6.931, 5.949, 20.623], [9.428, 2.47, 22.886], [5.516, 0.74, 21.06], [1.171, 0.122, 16.232], [3.079, 6.098, 18.954], [9.1, 7.722, 24.697], [6.706, 5.968, 22.693], [4.35, 4.389, 19.165], [5.534, 4.309, 20.967], [6.703, 9.472, 22.688], [1.758, 5.978, 20.573], [0.363, 0.686, 21.058], [0.23, 9.14, 19.032], [2.975, 9.341, 18.748], [6.707, 2.478, 22.691], [8.116, 7.747, 20.914], [9.391, 4.185, 19.488], [1.455, 5.966, 22.693], [2.705, 2.466, 24.279], [6.659, 7.723, 24.646], [6.945, 9.497, 20.61], [2.709, 0.9, 20.215], [7.954, 9.468, 24.272], [4.175, 9.464, 22.886], [0.041, 0.72, 23.171], [7.955, 2.468, 24.275], [7.92, 8.651, 18.55], [7.955, 5.969, 24.278], [2.704, 5.964, 24.281], [0.04, 7.719, 23.172], [3.848, 7.716, 24.703], [4.296, 7.745, 19.327], [3.853, 4.214, 24.705], [9.927, 6.17, 16.205], [5.289, 7.716, 23.175], [0.306, 7.574, 21.048], [4.177, 5.966, 22.892], [1.412, 2.44, 20.586], [1.407, 7.716, 24.648], [0.044, 4.219, 23.176], [0.42, 5.96, 18.918], [1.569, 9.508, 20.451], [9.1, 0.716, 24.696], [9.426, 9.47, 22.88], [3.436, 4.494, 14.241], [3.848, 0.711, 24.699], [1.457, 2.476, 22.692], [9.034, 1.839, 15.913], [8.069, 4.191, 21.001], [2.79, 7.802, 20.773], [2.785, 9.618, 16.626], [5.294, 4.218, 23.179], [7.941, 0.668, 20.337], [4.365, 0.644, 19.143], [1.884, 7.736, 16.491], [4.18, 2.469, 22.892], [1.453, 9.467, 22.689], [9.103, 4.217, 24.699], [5.289, 0.716, 23.173], [5.699, 3.07, 15.487], [9.507, 7.592, 19.459], [1.41, 4.219, 24.654], [5.533, 7.645, 21.013], [9.428, 5.969, 22.889], [0.232, 1.704, 14.87], [6.378, 0.644, 14.899], [5.518, 9.507, 19.212], [3.688, 2.919, 15.646], [5.25, 2.494, 19.121], [1.285, 5.856, 16.863], [8.017, 2.921, 18.824], [7.47, 9.097, 15.88], [3.635, 4.05, 17.296], [7.203, 6.499, 14.071], [5.64, 6.024, 18.996], [9.358, 8.21, 14.183], [4.882, 8.035, 17.229], [2.679, 8.748, 12.805], [9.414, 0.696, 18.142], [7.979, 4.297, 15.417], [3.917, 9.68, 14.938], [6.856, 7.621, 17.014], [4.597, 0.13, 12.585], [0.312, 2.784, 18.995]]}, "structure_after_r2SCAN": {"cell_angstrom": [10.5, 10.5, 30.0], "elements": "O O Si O O Si O Si Si O O O Si O O O O O O O O O O Si O O O O O Si Si O Si Si O O O O Si O O O O Si Si O Si Si Si O O Si Si O Si O O O Si O O O Si O Si O O Si O O O Si O O Hf O O O Hf O Hf O O O O O O Hf O O Hf O O O O O Hf O Hf O Hf O Hf O Hf Hf O Hf Hf Hf O Hf O O Hf O O Hf O Hf O Hf O O O O O O O O Hf Hf O Hf O O O O Hf O Hf O O O Po Ba O Po O Po O O O O O Ba O O Ba Ba O Po O O", "tags": "10111001000001111011110001100110010111100010001010000010110100100001101012122121121112211211112112221122221222212121212211221221111211122221121211111111111111111111", "positions_angstrom": [[6.895, 7.552, 11.561], [4.267, 9.809, 8.903], [3.557, 1.451, 11.789], [9.563, 3.58, 13.606], [2.097, 1.051, 12.425], [1.011, 0.326, 6.856], [6.202, 9.382, 6.983], [8.824, 0.548, 11.968], [4.406, 6.244, 7.324], [1.91, 1.123, 5.754], [3.037, 5.492, 7.715], [6.726, 3.792, 5.295], [10.164, 8.204, 6.743], [1.103, 6.38, 10.122], [-0.015, 9.816, 12.346], [2.001, 9.671, 10.524], [8.65, 3.967, 11.169], [7.624, 4.59, 7.713], [3.377, 1.315, 10.174], [8.549, 0.316, 13.53], [7.469, 1.598, 11.558], [4.947, 8.13, 13.181], [8.337, 10.475, 7.973], [10.288, 6.881, 9.284], [7.386, 8.302, 9.022], [1.894, 3.946, 9.442], [-0.078, 4.647, 20.965], [5.408, 3.419, 7.577], [9.9, 5.67, 8.279], [3.955, 9.387, 13.355], [6.1, 6.983, 12.883], [10.489, 1.35, 7.561], [3.357, 1.663, 6.281], [1.689, 4.969, 10.671], [8.288, 2.269, 6.641], [0.725, 4.185, 11.7], [3.078, 5.214, 11.462], [1.124, 3.437, 15.785], [7.95, 8.254, 10.544], [9.252, 4.658, 5.791], [2.946, 2.609, 7.562], [0.332, 9.541, 6.13], [8.353, 9.752, 11.019], [2.288, 4.052, 7.89], [7.985, 3.82, 6.323], [8.599, 2.178, 9.277], [7.737, 2.804, 10.491], [4.647, 9.438, 7.362], [2.858, 10.44, 9.402], [0.233, 6.815, 6.108], [1.908, 10.267, 8.08], [6.268, 4.406, 8.566], [8.918, 1.454, 7.88], [4.84, 5.424, 5.959], [9.881, 3.373, 12.045], [10.433, 8.205, 8.357], [5.389, 5.497, 12.588], [6.432, 3.631, 9.966], [7.622, 9.087, 7.636], [9.225, 7.24, 10.456], [4.16, 0.255, 6.509], [5.475, 5.844, 8.533], [1.519, 10.009, 12.05], [4.175, 7.852, 7.115], [10.364, 5.351, 6.746], [8.543, 8.26, 6.584], [1.026, 4.237, 6.889], [4.02, 4.578, 12.619], [4.158, 2.903, 12.281], [4.233, 2.712, 5.365], [9.976, 1.752, 11.696], [5.255, 3.833, 5.98], [8.003, 6.227, 18.934], [6.284, 1.054, 24.541], [6.502, 2.781, 20.392], [6.287, 4.553, 24.551], [1.032, 1.052, 24.542], [2.404, 4.367, 20.266], [2.328, 9.794, 24.172], [3.637, 1.106, 17.113], [6.573, 6.292, 20.517], [9.054, 2.802, 22.782], [5.137, 1.059, 20.951], [1.028, 0.315, 15.982], [2.712, 6.426, 18.854], [8.725, 8.054, 24.594], [6.332, 6.3, 22.589], [4.012, 4.727, 19.075], [5.17, 4.651, 20.863], [6.328, 9.804, 22.584], [1.38, 6.31, 20.481], [-0.006, 1.013, 20.943], [-0.12, 9.469, 18.914], [2.636, 9.684, 18.666], [6.333, 2.81, 22.587], [7.747, 8.095, 20.767], [9.021, 4.508, 19.388], [1.08, 6.298, 22.589], [2.33, 2.798, 24.175], [6.284, 8.055, 24.542], [6.58, 9.831, 20.523], [2.335, 1.246, 20.101], [7.58, 9.8, 24.168], [3.8, 9.796, 22.782], [-0.334, 1.052, 23.068], [7.581, 2.8, 24.172], [7.602, 8.982, 18.341], [7.581, 6.301, 24.174], [2.329, 6.296, 24.177], [-0.334, 8.051, 23.068], [3.474, 8.048, 24.599], [3.927, 8.079, 19.243], [3.478, 4.546, 24.601], [9.741, 6.419, 16.129], [4.914, 8.048, 23.071], [-0.081, 7.892, 20.929], [3.803, 6.298, 22.788], [1.04, 2.773, 20.481], [1.032, 8.047, 24.544], [-0.331, 4.551, 23.072], [0.086, 6.293, 18.807], [1.198, 9.852, 20.34], [8.725, 1.048, 24.593], [9.052, 9.802, 22.776], [3.364, 4.64, 14.099], [3.473, 1.043, 24.595], [1.083, 2.808, 22.588], [8.936, 2.169, 15.843], [7.7, 4.522, 20.902], [2.418, 8.127, 20.675], [2.67, 9.864, 16.499], [4.92, 4.55, 23.076], [7.569, 1.003, 20.27], [4.012, 0.966, 19.066], [1.584, 8.032, 16.373], [3.805, 2.8, 22.788], [1.079, 9.799, 22.585], [8.728, 4.549, 24.595], [4.914, 1.048, 23.069], [5.584, 3.315, 15.446], [9.147, 7.923, 19.316], [1.036, 4.55, 24.55], [5.167, 7.991, 20.922], [9.053, 6.301, 22.785], [0.118, 2.003, 14.816], [6.342, 1.092, 14.311], [5.191, 9.826, 19.086], [3.576, 3.167, 15.61], [4.887, 2.825, 19.036], [1.064, 6.157, 16.824], [7.649, 3.238, 18.734], [7.05, 9.56, 15.701], [3.462, 4.434, 17.139], [7.108, 6.867, 14.139], [5.277, 6.379, 18.906], [9.391, 8.522, 14.295], [4.419, 8.397, 17.117], [2.436, 8.98, 12.958], [9.022, 1.018, 18.061], [7.861, 4.589, 15.347], [3.918, 9.959, 14.863], [6.429, 8.109, 16.813], [4.488, 0.2, 12.419], [-0.047, 3.117, 18.881]]}, "run_times": ["melt and quench of 2 cells with the learned potential PET-MAD, 64 runs (164 atoms): 2,503 to 6,316 s each on 4 vCPUs (AMD EPYC, Intel Xeon).", "r²SCAN relaxation, 127 runs (164 atoms): 469 to 2,619 s each on 16 vCPUs (AMD EPYC, Intel Xeon).", "HSE06 single point, 4 runs (164 atoms): 750 to 1,124 s each on 16 vCPUs (AMD EPYC, Intel Xeon)."]}